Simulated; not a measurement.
{"formula": "TiIrPtAl", "space_group": "I-4m2", "property": "surface energy and work function", "of": {"face": "(0 0 1)", "termination": "half a plane of IrPt, with TiAl at 1.81 Å beneath it as cut"}, "method": {"name": "r²SCAN on a slab", "program": "dft", "known_error": "In our r²SCAN tests, work functions were 0.2 eV too low on average and up to 0.7 (37 faces of 16 crystals), and five elements' mean surface energies within 21% of measurement; compounds' are untested."}, "notes": ["The surface stress is rough: in our test on one face of a metal, it went from 0.8 to 1.9 N/m with the mesh and the thickness.", "The cut leaves half of one plane on each side, and a face that ends in a whole plane can have very different values.", "The slab is bare and stoichiometric. A learned potential (PET-OMat) chose its cut and starting positions, from which r²SCAN relaxed it. A reconstruction may have been missed, and no other thickness was tried.", "The values leave out spin–orbit coupling."], "structure": {"cell": {"a": 4.007, "c": 7.249}, "sites": [["Ti", "2a", 0, 0, 0], ["Ir", "2c", 0, 0.5, 0.25], ["Pt", "2d", 0, 0.5, 0.75], ["Al", "2b", 0, 0, 0.5]], "relaxed_in": "r²SCAN", "starting_structure": "a calculated one from the Alexandria database", "slab": {"atoms": 32, "thickness_A": 14.5, "surface_cell": {"a": 5.67, "b": 5.67, "gamma": 90.0}}}, "values": {"surface_energy_J_per_m2": 2.51, "work_function_eV": 4.42, "tensile_surface_stress_averaged_over_directions_N_per_m": 0.3, "outer_atoms_move_out_from_slab_middle_A": {"Ir": -0.32, "Pt": -0.26}}, "ground_state": {"method": "r²SCAN", "program": "dft", "energy_above_hull_meV_per_atom": 8, "magnetic_order": "none"}, "notes_on_the_results": {"notes": ["The cut breaks 12.5 Ir–Al (2.70 Å), 12.5 Ir–Pt (2.83 Å), 12.5 Pt–Al (2.70 Å), 12.5 Ti–Ir (2.70 Å) and 12.5 Ti–Pt (2.70 Å) bonds per nm², for the two new faces together.", "Another cut of this face gives 2.54 J/m², as the mean of its two sides.", "Another cut of this face gives 2.58 J/m²."]}, "run_times": {"this_property": ["The learned potential PET-OMat, first guess at the structure, which DFT may not use (4 atoms): 6 s on 4 vCPUs (AMD EPYC).", "The learned potential PET-OMat, screening and relaxations of candidate slabs, 3 runs (at most 112 atoms): from 28 s (1 face) to 99 s (13 faces) on 16 vCPUs (AMD EPYC), summing to 2.6 min.", "r²SCAN relaxation in a fixed cell, 6 runs (cell with vacuum): from 27 s (16 atoms, 81 k-points, 5 steps) to 2.5 min (32 atoms, 40 k-points, 6 steps) on 16 vCPUs, summing to 6.6 min.", "r²SCAN single point, 8 runs: from 14 s (8 atoms, 1,800 k-points) to 1.9 min (28 atoms, 120 k-points, cell with vacuum) on 16 vCPUs, summing to 5.5 min.", "r²SCAN single point, 3 runs (4 atoms): from 79 s (3,528 k-points) to 83 s (3,724 k-points) on 4 vCPUs (Intel Xeon), summing to 4.0 min.", "Together these used 4.2 vCPU-hours.", "These runs were for 6 cuts of its faces together."]}}